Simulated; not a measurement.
{"formula": "Cs2HgGaI3", "space_group": "Immm", "property": "electric field gradients and quadrupole couplings", "method": {"name": "r²SCAN+rVV10", "program": "dft", "known_error": "These runs use's own PAW data, which differ from the ground state's."}, "notes": ["The gradients are for atoms at rest. Vzz is the tensor's principal value of largest size. A coupling is the size of eQVzz/h, for the isotope's tabulated quadrupole moment Q (Stone, IAEA, INDC(NDS)-0833, 2021). A site's number counts its element's sites in the structure's order.", "Spin–orbit coupling is left out, which can move the gradients at and beside Hg and I. In our tests it moved some heavy elements' by next to nothing, and Bi's in Bi₂Se₃ by over half.", "We haven't compared a gradient at Hg with measurement, so the known error doesn't cover it."], "caution": "The crystal's structure or ground state is in some doubt; see the notes after the results.", "values": {"sites": {"Cs": {"Vzz_1e21_V_per_m2": -0.28, "asymmetry": 0.59, "isotope": "133Cs", "quadrupole_coupling_size_MHz": 0.023, "highest_NQR_line_MHz": 0.005}, "Hg": {"Vzz_1e21_V_per_m2": -76.8, "asymmetry": 0.01, "Vzz_axis": "along a (towards a neighbouring Ga)", "isotope": "201Hg", "quadrupole_coupling_size_MHz": 719, "highest_NQR_line_MHz": 359}, "Ga": {"Vzz_1e21_V_per_m2": -20.1, "asymmetry": 0.13, "isotope": "69Ga", "quadrupole_coupling_size_MHz": 83.1, "highest_NQR_line_MHz": 41.7}, "I1": {"Vzz_1e21_V_per_m2": 24.5, "asymmetry": 0.28, "isotope": "127I", "quadrupole_coupling_size_MHz": 408, "highest_NQR_line_MHz": 121}, "I2": {"Vzz_1e21_V_per_m2": 11.4, "asymmetry": 0.03, "isotope": "127I", "quadrupole_coupling_size_MHz": 189, "highest_NQR_line_MHz": 56.7}}}, "structure": {"cell": {"a": 5.099, "b": 6.079, "c": 19.787}, "sites": [["Cs", "4i", 0, 0, 0.3522], ["Hg", "2b", 0, 0.5, 0.5], ["Ga", "2a", 0, 0, 0], ["I", "2d", 0.5, 0, 0.5], ["I", "4i", 0, 0, 0.1606]], "relaxed_in": "r²SCAN+rVV10", "starting_structure": "a calculated one from the Alexandria database"}, "ground_state": {"method": "r²SCAN+rVV10", "program": "dft", "energy_above_hull_meV_per_atom": 73, "magnetic_order": "none"}, "notes_on_the_results": {"notes": ["At Cs, Ga, I1 and I2, a coarser mesh of k-points may change the gradient by up to a quarter, or by 0.04 × 10²¹ V/m² where it is small.", "The remaining notes are on the crystal's structure and ground state.", "The ground state's bands, in r²SCAN+rVV10, touch or overlap only slightly, and that functional can close a real gap."]}, "run_times": {"this_property": ["r²SCAN+rVV10 single point with electric field gradients (7 atoms, 1,568 k-points): 2.8 min on 4 vCPUs (Intel Xeon).", "r²SCAN+rVV10 single point with electric field gradients on a coarser k-mesh as a check (7 atoms, 640 k-points): 41 s on 4 vCPUs (Intel Xeon).", "Together these used 14 vCPU-minutes."]}}